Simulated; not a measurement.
{"property": "formation energy and charge levels of a defect in a 2D semiconductor or insulator", "host": "monolayer WSi₂N₄ (MoSi₂N₄ type (α₁))", "formula": "WSi2N4", "defect": "Ga on a site of Si", "symbol": "Ga_Si", "series": ["Atoms on a site of Si, in monolayer WSi₂N₄, with what is put in changing", "Monolayers with Ga on the site of a cation, with the host changing"], "method": "Plane-wave PAW DFT in our DFT code, on a free-standing monolayer that repeats only in its plane, with no symmetry and no vibrations. r²SCAN+rVV10 made 63 rough relaxations in a cell of 112 sites at one k-point, from different sites, remade bonds, random moves and net spins, and from the lowest neutral shapes among 120 relaxations in a learned potential. The search had no starts from the learned potential PET-MAD. In 3,051 other cases its starts gave a neutral form over 0.1 eV (4% of a typical gap) below the other first starts' in 1.0%, and such a form of another defect in 2.4%. That test covered only neutral states. r²SCAN+rVV10 relaxed the lowest few at each charge in the main cell of 252 sites at Γ, and HSE06, which has no dispersion here, relaxed the lowest few of those, and each charge's shape at the next. r²SCAN+rVV10 also tried HSE06's lowest. rev-vdW-DF2 relaxed only r²SCAN+rVV10's lowest, or failing that HSE06's. Each of these three functionals has its own lattice, which is held. Forces were brought under 0.025 eV/Å. The charges from −2 to +2 were tried. The screened hybrid is a single point on HSE06's structure. It is r²SCAN with a share of exact exchange that follows the sheet's calculated screening, from 11% at short range to 100% at long range. Spin–orbit coupling is only in the values that name it, which are single points with any moment along the normal. Each listed charge's lowest state in the main cell was tested by our DFT code's search for lower electronic states. A charged cell is corrected to a lone defect by our own form of the dielectric-slab correction (after Komsa and others, Phys. Rev. X 4, 031044), with r²SCAN+rVV10's static polarisabilities and the far atoms' potentials.", "lab_check_and_known_error": "This kind missed its lab check for levels, sites and ionisation energies, and passed it for the type of doping. The levels were measured by tunnelling in Mo and W dichalcogenides on substrates, while these sheets are free, and are themselves uncertain by 0.1 to 0.35 eV. With spin–orbit shifts added, HSE06's one-electron levels missed 21 measured depths by 0.30 eV on average (14% of the gap, against a mark of 10%), mostly by being shallower, and ordered 87% of clearly different pairs rightly. Its charge transition levels missed 12 by 0.29 eV (15%), the screened hybrid's by 0.27 (14%), and both ordered only 55% rightly. HSE06 had the measured type of doping in 24 of 26 cases, and the site, shape or spin in 10 of 14, some of them measured on thicker crystals, and two hosts' ionisation energies missed by 3% on average. Before doubtful measurements were set aside those were 25 of 29, 10 of 15 and, for three hosts, 6%. No formation energy was checked against a measurement. In r²SCAN+rVV10, and mostly in Mo and W dichalcogenides, a cell about twice as large moved formation energies and levels by 0.02 eV on average (under 1% of the mean energy or gap), though a shallow carrier's can move by 0.2. In that functional VASP repeated 49 formation energies to 0.02 eV on average (0.7% of their mean size), and 99 levels to under 0.01 eV (0.3% of the gap). In 59 cases from across this kind, a search with three times the starts found an HSE06 state that was over 0.1 eV lower (4% of a typical gap) at 10 of 195 charges, by up to 0.85 eV, though at none in a Mo or W dichalcogenide.", "definitions": "A defect counts as named while its guests stay near their sites and no other atom leaves its own by most of a bond. Other defects of the same atoms, such as swaps, weren't searched in full. Charge transition levels are thermodynamic, between the lowest shapes and spins found at each charge, and include the weakly screened energy of charging a sheet in vacuum. Of the band gaps, only the screened hybrid's and G₀W₀'s have that energy too, so a level just beyond another method's edge (a negative depth) can be inside a free sheet's gap. The screened hybrid's depths can be a few tenths of an eV too large, as its gap is mostly wider than G₀W₀'s and lacks spin–orbit coupling. A substrate or a dielectric would narrow the gap, and make donors and acceptors shallower. A carrier spreads over the cell if its mean weight on the outer half of the atoms is over 60% of that on all. A charge that is only such a carrier isn't counted, and a method that doesn't hold a charge has no value for its levels. A defect that is positive at mid-gap acts as a donor, and one that is negative as an acceptor, while a neutral one may still be a deep trap. There two charges are given where a level lies within 0.1 eV, and a neutral defect's spread carrier counts as given up. The screening length is 2π times the in-plane polarisability. One-electron levels are Kohn–Sham eigenvalues above that method's valence band, aligned by the far atoms with no charge correction. They're among the ten bands on either side of the last filled one, less those that spread over the cell. Without spin or spin–orbit coupling each holds two electrons. HSE06's solid reservoirs have r²SCAN+rVV10's cells, which are scaled to its own minimum unless they hold layers, chains or molecules. In a limit that is rich in one of the host's elements, the monolayer sets the other's, and no further compound is considered. A method in which the monolayer is unstable against its elements has no such limits. Heights count from the bent sheet, and nearest atoms are in Å from the defect's middle, with z along the normal. Moments are Hirshfeld's. A small v is a vacancy.", "notes": ["At the charge +2, r²SCAN+rVV10 didn't hold a further hole at the defect.", "At the charge +1, r²SCAN+rVV10 didn't hold a further hole at the defect.", "At the charge -2, r²SCAN+rVV10 didn't hold a further electron at the defect."], "host_values": {"lattice_constants_Å": {"HSE06": [2.889], "r²SCAN+rVV10": [2.892], "rev-vdW-DF2": [2.907]}, "bonds_in_HSE06_Å": {"Si–N": [1.73, 1.74], "W–N": [2.08]}, "band_gap_eV": {"HSE06": 2.64, "screened hybrid": 3.26, "r²SCAN+rVV10": 2.24, "rev-vdW-DF2": 2.08, "r²SCAN+rVV10 with spin–orbit coupling": 2.23, "G₀W₀ from r²SCAN, on HSE06's structure": 3.07}, "valence_band_from_the_vacuum_eV": {"HSE06": -5.48, "screened hybrid": -5.79, "r²SCAN+rVV10": -5.22, "rev-vdW-DF2": -5.35, "r²SCAN+rVV10 with spin–orbit coupling": -5.22}, "static_screening_length_in_r²SCAN+rVV10_Å": 46.8, "formation_energy_eV_per_formula_unit": {"HSE06": -7.08, "r²SCAN+rVV10": -7.95, "rev-vdW-DF2": -7.24}}, "formation_energy_when_neutral_eV": {"caution": "Some of these results are doubtful; see the notes after them.", "from solid Ga (Cmce) and diamond-structure Si": {"HSE06": 2.37, "r²SCAN+rVV10": 2.12, "rev-vdW-DF2": 2.1}, "notes_on_the_results": {"caution": ["A carrier spreads over the cell, so this value depends on the cell's size. In r²SCAN+rVV10 it moves by +0.12 eV from Γ to the zone's boundary."]}}, "charge_with_the_Fermi_level_at_mid_gap": {"HSE06": "-1", "screened hybrid": "-1", "r²SCAN+rVV10": "-1", "rev-vdW-DF2": "-1"}, "charges_stable_within_the_gap": {"HSE06": [0, -1], "screened hybrid": [0, -1]}, "charge_transition_levels": [{"transition": "(0/-1)", "caution": "Some of these results are doubtful; see the notes after them.", "from_the_vacuum_eV": {"HSE06": -5.02, "screened hybrid": -4.97, "r²SCAN+rVV10": -4.82, "rev-vdW-DF2": -4.96, "r²SCAN+rVV10 with spin–orbit coupling": -4.82}, "above_the_valence_band_eV": {"HSE06": 0.46, "screened hybrid": 0.82, "r²SCAN+rVV10": 0.4, "rev-vdW-DF2": 0.39, "r²SCAN+rVV10 with spin–orbit coupling": 0.4}, "below_the_conduction_band_eV": {"HSE06": 2.18, "screened hybrid": 2.44, "r²SCAN+rVV10": 1.85, "rev-vdW-DF2": 1.69, "r²SCAN+rVV10 with spin–orbit coupling": 1.83}, "notes_on_the_results": {"caution": ["A carrier spreads over the cell, so this is a shallow, band-like level whose depth is mostly set by the cell's size, above all in the screened hybrid. In r²SCAN+rVV10 it moves by -0.13 eV from Γ to the zone's boundary."]}}], "agreement_of_the_methods": "HSE06, r²SCAN+rVV10 and rev-vdW-DF2 agree on the sign of the formation energy from the elements, and span 0.27 eV, or 11% of the largest. HSE06, screened hybrid, r²SCAN+rVV10 and rev-vdW-DF2 agree on its charge at mid-gap. From the vacuum, the 4 functionals' (0/-1) levels span 0.20 eV, or 8% of HSE06's gap.", "states": [{"charge": 0, "method": "HSE06", "net_spin_μB": 1, "structure": "One Ga lies 0.15 Å outwards from a site of Si, with 4 N at 1.88 (×3) and 1.94 Å.", "Bader_charges_e": ["Ga +1.75"], "holes_spread_over_the_cell": 1, "one_electron_levels_in_the_gap_eV": {"HSE06": [], "r²SCAN+rVV10 with spin–orbit coupling": []}, "nearest_atoms": ["Ga 0.00 0.00 3.15", "N 0.00 0.00 1.21", "N 0.00 1.83 3.58", "N 1.59 -0.91 3.58", "N -1.58 -0.91 3.58", "Si -1.44 2.52 3.01", "Si 1.47 -2.51 3.01", "Si 2.91 -0.02 3.01", "Si 1.44 2.52 3.01", "Si -1.47 -2.51 3.01", "Si -2.90 -0.02 3.01"]}, {"charge": -1, "method": "HSE06", "net_spin_μB": 0, "structure": "One Ga lies 0.14 Å outwards from a site of Si, with 4 N at 1.88 (×3) and 1.92 Å.", "Bader_charges_e": ["Ga +1.75"], "one_electron_levels_in_the_gap_eV": {"HSE06": [], "r²SCAN+rVV10 with spin–orbit coupling": []}, "charge_correction_eV": 1.14, "nearest_atoms": ["Ga 0.00 0.00 3.14", "N 0.00 0.00 1.21", "N 1.59 -0.91 3.59", "N 0.00 1.83 3.59", "N -1.59 -0.91 3.59", "Si -1.44 2.52 3.01", "Si 1.47 -2.51 3.01", "Si 2.90 -0.02 3.01", "Si 1.44 2.52 3.01", "Si -2.90 -0.02 3.01", "Si -1.47 -2.51 3.01"]}], "run_times": ["r²SCAN+rVV10 single point in our DFT code (112 atoms): 21 s on 4 vCPUs (AMD EPYC).", "r²SCAN+rVV10 rough relaxations of the search, up to eight in turn, in our DFT code, 13 runs (112 atoms): 121 to 7,990 s each on 4 vCPUs (AMD EPYC 9755).", "relaxations with a learned potential, and not DFT (112 atoms): 6 s on one shared H100.", "r²SCAN+rVV10 single point in our DFT code, 4 runs (252 atoms): 49 to 227 s each on 16 vCPUs (AMD EPYC, AMD EPYC 9755).", "r²SCAN+rVV10 relaxation in our DFT code, 5 runs (252 atoms): 163 to 423 s each on 16 vCPUs (AMD EPYC 9755).", "HSE06 single point in our DFT code (252 atoms): 15 s on one H200.", "HSE06 relaxation in our DFT code, 2 runs (252 atoms): 23 to 24 s each on one H100.", "HSE06 search for a lower electronic state in our DFT code, 2 runs (252 atoms): 53 to 65 s each on one H100.", "r²SCAN+rVV10 search for a lower electronic state in our DFT code, 2 runs (252 atoms): 582 to 605 s each on 16 vCPUs (AMD EPYC 9755).", "screened hybrid single point in our DFT code (252 atoms): 31 s on one H200.", "screened hybrid single point with a search for a lower electronic state in our DFT code, 2 runs (252 atoms): 62 to 130 s each on one H100.", "rev-vdW-DF2 single point in our DFT code (252 atoms): 57 s on 16 vCPUs (AMD EPYC).", "rev-vdW-DF2 relaxation with a search for a lower electronic state in our DFT code, 2 runs (252 atoms): 206 to 489 s each on 16 vCPUs (AMD EPYC 9755).", "r²SCAN+rVV10 spin–orbit single point in our DFT code (252 atoms): 18 s on one H200.", "r²SCAN+rVV10 spin–orbit single point with a search for a lower electronic state in our DFT code, 2 runs (252 atoms): 32 to 51 s each on one H100."]}